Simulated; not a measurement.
{"formula": "Li2VO2(PO4)", "space_group": "Pna2_1", "property": "spin–orbit splittings at the band edges", "method": {"name": "r²SCAN with spin–orbit coupling", "program": "dft", "known_error": "In our tests on 11 semiconductors with no atom heavier than tellurium, r²SCAN's split-off energies were typically 5% under the measured ones (in Carrier and Wei, arXiv:cond-mat/0403409), while its gaps are usually too narrow, and its spin splittings have had only one test against measurement (Sakano et al., arXiv:1205.3005)."}, "notes": ["The bands, and so the gap, were made self-consistent with spin–orbit coupling, with no atom moved.", "Coordinates of k are in the reciprocal axes of the conventional cell.", "The remaining notes are on the crystal's structure and ground state.", "In a chromate or an alkali metal's vanadate, the gap in r²SCAN can be too wide, as four were by 15 to 23% in our tests."], "structure": {"cell": {"a": 10.295, "b": 4.63, "c": 8.52}, "sites": [["Li", "4a", 0.0885, 0.0262, 0], ["Li", "4a", 0.1317, 0.5343, 0.2976], ["V", "4a", 0.1094, 0.481, 0.6792], ["P", "4a", 0.2181, 0.0827, 0.4809], ["O", "4a", 0.0121, 0.2992, 0.1501], ["O", "4a", 0.0489, 0.2564, 0.8064], ["O", "4a", 0.0817, 0.232, 0.4894], ["O", "4a", 0.2125, 0.7361, 0.1182], ["O", "4a", 0.215, 0.757, 0.49], ["O", "4a", 0.221, 0.6876, 0.8236]], "relaxed_in": "r²SCAN", "starting_structure": "a calculated one from the Materials Project"}, "values": {"r²SCAN_gap_without_the_coupling_eV": 3.55, "r²SCAN_gap_with_the_coupling_eV": 3.55, "valence_top_at": "zone-boundary point k = (0.5, 0, 0)", "conduction_bottom_at": "near k = (0.5, 0.5, 0.17)", "valence_spin_splitting_meV": 0, "valence_spin_splitting_coefficient_α_eV_Å": "under 0.05", "conduction_spin_splitting_meV": 0}, "ground_state": {"method": "r²SCAN", "program": "dft", "energy_above_hull_meV_per_atom": 4, "magnetic_order": "none"}, "notes_on_the_results": {"notes": ["Without the coupling, neither edge is a threefold level that lies clear of the other bands, so no split-off energy is given.", "Spins at the valence edge: the band's two branches lie within 1 meV of each other. Near the zone-boundary point k = (0.5, 0, 0) they have no splitting that is linear in k, or one with a coefficient under 0.05 eV Å. The fit gives about 0.021, which is too small to be resolved here.", "Spins at the conduction edge: the band's two branches lie within 1 meV of each other. The edge lies 0.123 Å⁻¹ from the zone-boundary point k = (0.5, 0.5, 0), where time reversal makes them meet, and 16 meV lower than the band there. That is more than the splitting, so the edge has been moved by something else, and no linear coefficient describes it."]}, "run_times": {"this_property": ["r²SCAN+SOC single point with band energies (40 atoms, 45 k-points, with a search for the band edges over many further k-points): 2.6 min on 16 vCPUs (AMD EPYC)."]}}